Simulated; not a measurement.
{"formula": "Hg4CdS5", "space_group": "P3m1", "property": "refractive index and optical absorption", "method": {"name": "r²SCAN+rVV10 by independent particles, moved to HSE06's gap, without excitons, local fields, phonons or spin–orbit coupling", "program": "dft"}, "caution": "Some of these results are doubtful; see the notes after them.", "structure": {"cell": {"a": 4.165, "c": 33.946}, "sites": [["Hg", "1a", 0, 0, 0], ["Hg", "1a", 0, 0, 0.1988], ["Hg", "1a", 0, 0, 0.3979], ["Hg", "1a", 0, 0, 0.5987], ["Hg", "1a", 0, 0, 0.7994], ["Hg", "1b", "1/3", "2/3", 0.4984], ["Hg", "1b", "1/3", "2/3", 0.6991], ["Hg", "1b", "1/3", "2/3", 0.8998], ["Cd", "1b", "1/3", "2/3", 0.1], ["Cd", "1b", "1/3", "2/3", 0.2989], ["S", "1a", 0, 0, 0.1235], ["S", "1a", 0, 0, 0.3225], ["S", "1a", 0, 0, 0.5233], ["S", "1a", 0, 0, 0.724], ["S", "1a", 0, 0, 0.9247], ["S", "1b", "1/3", "2/3", 0.025], ["S", "1b", "1/3", "2/3", 0.224], ["S", "1b", "1/3", "2/3", 0.423], ["S", "1b", "1/3", "2/3", 0.6237], ["S", "1b", "1/3", "2/3", 0.8244]], "relaxed_in": "r²SCAN+rVV10", "starting_structure": "a calculated one from the Alexandria database"}, "values": {"refractive_index_at_589_nm": null, "onset_of_direct_absorption_at_1_per_μm_eV": null}, "ground_state": {"method": "r²SCAN+rVV10", "program": "dft", "energy_above_hull_meV_per_atom": 36, "magnetic_order": "none"}, "notes_on_the_results": {"notes": ["The unshifted direct gap is under 0.15 eV. The dipoles grow as one over that gap, and a shift doesn't shrink them, so the absorption near the edge can be far too high. So none of the figures in these notes is given as a value.", "Optical spectrum by independent particles, in the DFT code with r²SCAN+rVV10, without excitons, local fields, phonons or spin–orbit coupling. Every transition is moved up by 0.59 eV, which makes the least direct gap 0.66 eV, as in HSE06. That is also its band gap.", "The transition across r²SCAN+rVV10's least direct gap, at Γ, is allowed: its Kane energy 2|p|²/m is 3.73 eV, as a mean over polarisations (5.6 across c and 0.00 along c). That is summed over the 2 transitions within about 0.03 eV of the lowest.", "Averaged over polarisations, absorption reaches 1 per μm (10⁴ cm⁻¹) at 0.66 eV, which is at the band gap of 0.66 eV, and 10 per μm at 2.18 eV. At 589 nm (2.10 eV) it is 9.7 per μm.", "Some polarisation reaches 1 per μm at 0.66 eV, and at 0.84 eV all of them do, a spread of 0.18 eV. By axis, it is first reached at 0.66 eV across c and 0.84 eV along c.", "Up to 8 eV, the mean ε₂ has peaks of 7.0 at 4.5 eV and 9.5 at 7.3 eV.", "With the ions held, the mean permittivity is 8.25 in the static limit, for a long-wave index of 2.87 and a birefringence of 0.117. At 589 nm the mean refractive index is 2.69 (2.68 across c and 2.70 along c), with a birefringence of 0.020. That photon's energy lies above the direct gap, so the index there is the real part of a complex one, and can change fast with the wavelength. The mean index rises by 0.0007 from 656 to 486 nm, for an Abbe number of 2295.8, which doesn't count, since the crystal absorbs at or near those wavelengths.", "Sunlight (AM1.5G) offers 61.1 mA/cm² above the band gap of 0.66 eV, of which a film 500 nm thick on a mirror, with no reflection at its front, absorbs 60.3. With only the radiative loss of a perfect absorber with that gap, the film's efficiency would be 21.5%.", "The shift exceeds the gap that it corrects, so the strength of the absorption near the edge is uncertain. If p, d or f levels of Hg form a band edge, spin–orbit coupling mixes them, which can shrink the spread between polarisations.", "The remaining notes are on the crystal's structure and ground state.", "In r²SCAN+rVV10, a gap as narrow as this crystal's is often half the real one, or less."], "on_the_method": {"known_error": "Our tests don't cover a spectrum that fails its checks."}}, "run_times": {"this_property": ["HSE06 single point (20 atoms, 49 k-points): 59 s on 16 vCPUs (AMD EPYC).", "HSE06 single point with band energies (20 atoms, 49 k-points, bands at 4 k-points): 57 s on 32 vCPUs (AMD EPYC).", "r²SCAN+rVV10 single point with independent-particle optics, 2 runs (20 atoms, 144 k-points): 32 s (1 k-point for the optics, 26 empty bands) and 8.3 min (93 empty bands) on 16 vCPUs (AMD EPYC).", "Together these used 3.1 vCPU-hours."]}}